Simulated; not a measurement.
{"formula": "La5Ag4Ga", "space_group": "P4/mmm", "property": "Bader charges", "method": {"name": "r²SCAN, with Bader's analysis of the density", "program": "our DFT code", "known_error": "In our tests on over 100 crystals, our DFT code's and VASP's mean charges of an element differed by 0.01 e in the median, and by about 0.3 e at most, in perchlorates, where our DFT code's match a calculation with all the electrons."}, "notes": ["Sites are numbered by element in the order of the structure's list, and are given only where an element's atoms differ by 0.05 e or more.", "A Bader charge is not an oxidation state: in a salt it's usually smaller, and in an alloy it also counts how the atoms share the space.", "Our own script averages the atoms' charges, and gives any maximum of the density on a bond between two like atoms of a non-metal or metalloid to those atoms.", "Electrons between the atoms, as in an electride, count as an atom's unless the density has a maximum there."], "caution": "The crystal's structure or ground state is in some doubt; see the notes after the results.", "structure": {"cell": {"a": 3.799, "c": 19.121}, "sites": [["La", "1a", 0, 0, 0], ["La", "2g", 0, 0, 0.201], ["La", "2g", 0, 0, 0.4034], ["Ag", "2h", 0.5, 0.5, 0.0999], ["Ag", "2h", 0.5, 0.5, 0.2995], ["Ga", "1d", 0.5, 0.5, 0.5]], "relaxed_in": "r²SCAN", "starting_structure": "a calculated one from the Alexandria database"}, "values": {"mean_charges_e": {"La": 1.29, "Ag": -1.28, "Ga": -1.32}, "charges_of_unlike_sites_e": {"La1": 1.32, "La2": 1.32, "La3": 1.24, "Ag1": -1.32, "Ag2": -1.25}, "mean_basin_volumes_Å3": {"La": 25.0, "Ag": 30.4, "Ga": 29.6}}, "ground_state": {"method": "r²SCAN", "program": "our DFT code", "energy_above_hull_meV_per_atom": 17, "magnetic_order": "ferromagnetic", "kind_of_order_is_decided_in_this_method": false}, "notes_on_the_results": {"notes": ["The remaining notes are on the crystal's structure and ground state.", "DFT often gives a metal weak moments that the real one lacks, so this one's may not be real."]}, "run_times": {"this_property": ["Our DFT code, r²SCAN single point with Bader charges (10 atoms, 324 k-points, spin-polarised): 31 s on 16 vCPUs (AMD EPYC)."]}}